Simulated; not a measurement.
{"formula": "RbMgPO4·6H2O", "space_group": "Pmn2_1", "property": "large polarons", "method": {"name": "r²SCAN+rVV10, by Fröhlich's model and Feynman's solution of it, from the band masses, the Born charges and the vibrations at Γ, with the response to a field in r²SCAN", "program": "dft", "known_error": "In our tests on six simple semiconductors and halides, the electrons' coupling lay within 20% of the value that follows from measurements in five (listed by Devreese, arXiv:cond-mat/0004497) and was half of it in CuCl (whose measured phonon we took from memory), and holes, edges of d or f bands and compounds of Pb, Bi or Po weren't tested."}, "notes": ["Masses are in electron masses, at the polar phonons' energy from each band edge, and α is the Fröhlich coupling. The model leaves out short-range forces, which can trap a carrier whatever its α.", "Here k is in the reciprocal vectors of the cell that is given.", "The remaining notes are on the crystal's structure and ground state.", "The gap in r²SCAN+rVV10 is typically 20 to 30% too narrow, by our tests."], "caution": "Some of these results are doubtful; see the notes after them.", "structure": {"cell": {"a": 6.735, "b": 6.105, "c": 11.235}, "sites": [["Rb", "2a", 0, 0.1615, 0.0104], ["Mg", "2a", 0, 0.1063, 0.3579], ["H", "2a", 0, 0.6543, 0.3903], ["H", "2a", 0, 0.7641, 0.5201], ["H", "4b", 0.1188, 0.4864, 0.2376], ["H", "4b", 0.2032, 0.2897, 0.5456], ["H", "4b", 0.1762, 0.6922, 0.925], ["H", "4b", 0.1737, 0.9015, 0.7117], ["H", "4b", 0.2523, 0.8524, 0.2247], ["P", "2a", 0, 0.5194, 0.7218], ["O", "2a", 0, 0.421, 0.2774], ["O", "2a", 0, 0.5451, 0.8576], ["O", "2a", 0, 0.7483, 0.6616], ["O", "2a", 0, 0.7939, 0.4325], ["O", "4b", 0.1882, 0.3965, 0.6805], ["O", "4b", 0.2144, 0.0062, 0.2409], ["O", "4b", 0.2258, 0.2153, 0.4682]], "relaxed_in": "r²SCAN+rVV10", "starting_structure": "a measured one from the Crystallography Open Database"}, "values": {"electron_frohlich_coupling": null, "electron_polaron_binding_meV": null, "electron_polaron_mass_m_e": null, "hole_frohlich_coupling": null, "hole_polaron_binding_meV": null, "hole_polaron_mass_m_e": null, "mean_longitudinal_polar_phonon_meV": null}, "ground_state": {"method": "r²SCAN+rVV10", "program": "dft", "energy_above_hull_meV_per_atom": 0, "magnetic_order": "none"}, "notes_on_the_results": {"notes": ["A vibration at Γ is too near zero to tell whether the crystal would distort. It lies at 24i cm⁻¹, and its kinetic energy is 78% O.", "ε∞ is 2.27. What follows is for the undistorted crystal, and leaves out any vibration that stays imaginary with the long wave's own field. By the others, 1/ε∞ − 1/ε₀, as a mean over directions, is 0.302. The longitudinal polar modes that screen most lie between 6 and 389 meV. One mean stands for them only roughly. Of all this, only ε∞ counts as a value.", "Electrons, at Γ: the conductivity mass is 0.50, and α uses ⟨√m⟩² = 0.50. Summed over the polar modes, α is 4.63, and with a mean phonon of 44 meV the length √(ħ/2mω) is 13.2 Å. The polaron is bound by 219 meV, and its mass is 1.6. None of these numbers for the electrons counts as a value, since the crystal may distort.", "Holes, at a point near k = (0.3, 0.5, 0.03): the conductivity mass is 12, and α uses ⟨√m⟩² = 17, over 2 bands. Summed over the polar modes, α is 28.32, and with a mean phonon of 43 meV the length √(ħ/2mω) is 2.3 Å. The polaron is bound by 3800 meV, and its mass is 740000. With the band's anisotropy, the coupling is taken to add to the polaron's mass as α = 42.36 would in a round band. The bands' mixing, which is left out, would make the polaron heavier. By direction and band, the masses run from about 3.4 to 160 or more, so one mass stands for them only roughly. The polaron's binding and mass are unsure, since so strongly coupled a carrier may well trap itself and hop, which a large polaron's model doesn't describe. None of these numbers for the holes counts as a value, since the crystal may distort, and since in r²SCAN+rVV10 another valley at a point near k = (0.29, 0, 0), or a flat stretch of the band, lies within 0.05 eV of their edge, and the model leaves that out."]}, "run_times": {"this_property": ["r²SCAN+rVV10 finite-difference Γ-point phonons with their ground state (50 atoms, 24 k-points): 13 min on 16 vCPUs (Intel Xeon).", "r²SCAN DFPT permittivity and Born charges with their ground state (50 atoms, 24 k-points, further k-points of its own for the field's response): 55 s on 16 vCPUs (Intel Xeon).", "r²SCAN+rVV10 single point with band energies, 6 runs (50 atoms, 24 k-points): from 13 s (bands at 11 k-points) to 88 s (bands at 197 k-points) on 16 vCPUs (Intel Xeon), summing to 3.1 min.", "Together these used 4.6 vCPU-hours."]}}